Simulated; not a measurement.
{"formula": "ZrC", "space_group": "Fm-3m", "property": "relaxed structure and ground state", "method": {"name": "r²SCANh", "program": "dft", "in_general": "The crystal is relaxed with density functional theory in a plane-wave PAW code, using r²SCANh, a hybrid of r²SCAN with a tenth of exact exchange, with spin. DFT starts from a learned potential's guess (PET-MAD or PET-OMat) where that lies near the starting structure, and from the starting structure too where the guess goes far. A few collinear magnetic orders are tried wherever a moment survives, and the relaxation keeps the starting symmetry unless such an order lowers it. All this is at 0 K, for perfectly ordered crystals, without zero-point energy, spin–orbit coupling, a Hubbard U or long-range dispersion forces. Here r²SCAN relaxes each crystal first and searches its magnetic orders. r²SCANh then relaxes it again on a coarser k-mesh, and its energy is corrected to the usual mesh by the change that r²SCAN shows between the two. That leaves an error of about 2 meV per atom in an insulator, and up to 20 in a metal. Where both functionals give a crystal no moments and a gap of over 0.15 eV, and r²SCAN shows that the coarser mesh displaces its structure, that is corrected in the same way."}, "notes": ["r²SCANh began from r²SCAN's result, and ran on a coarser k-mesh. Its energy is corrected to the usual mesh by the change that r²SCAN shows between the two, which in a metal leaves it uncertain by 5 to 20 meV per atom."], "values": {"volume_Å3_per_atom": 13.02, "density_g_per_cm3": 6.58, "formation_energy_eV_per_atom": -1.027, "band_gap_eV": 0.0, "magnetic_order": "none"}, "structure": {"cell": {"a": 4.706}, "sites": [["Zr", "4a", 0, 0, 0], ["C", "4b", 0.5, 0.5, 0.5]], "relaxed_in": "r²SCANh", "starting_structure": "a measured one from the Crystallography Open Database", "before_relaxation": {"space_group": "Fm-3m", "cell": {"a": 4.7}, "sites": [["Zr", "4a", 0, 0, 0], ["C", "4b", 0.5, 0.5, 0.5]]}}, "measured": ["Measured at 298 K: a = 4.700 Å (Journal of Solid State Chemistry, 2012; COD 1562921). The relaxed volume is 0.4% larger."], "notes_on_the_results": {"notes": ["Relaxed ZrC: space group Fm-3m, 2 atoms in the primitive cell, 13.02 Å³ per atom, 6.58 g/cm³", "Neighbours: Zr has 6 C at 2.35 Å and 12 Zr at 3.33 Å [ZrC₆ octahedron]. C has 6 Zr at 2.35 Å.", "Formation energy: −1.027 eV per atom, from ω-Zr (space group P6/mmm; r²SCANh puts this form 13 meV per atom lower than hcp Zr) and graphite (space group P6_3/mmc).", "Magnetism: no moments. No lower state with moments came from a search in r²SCAN.", "r²SCAN had relaxed the crystal to 13.07 Å³ per atom.", "Band gap (r²SCANh): none, so it is a metal."]}, "run_times": {"this_calculation": ["r²SCAN single point, 6 runs (2 atoms): from 1 s (2,000 k-points, light settings) to 3 s (2,000 k-points, spin-polarised, light settings) on 4 vCPUs (Intel Xeon), summing to 11 s.", "r²SCAN relaxation, 2 runs (2 atoms, 4 steps): 6 s (15×15×15 k-mesh) and 6 s (20×20×20 k-mesh) on 4 vCPUs (Intel Xeon).", "r²SCANh relaxation (2 atoms, 12×12×12 k-mesh, 4 steps): 80 s on 16 vCPUs (Intel Xeon).", "Together these used 23 vCPU-minutes."]}}